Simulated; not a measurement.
{"formula": "FeGaO3", "space_group": "Pna2_1", "property": "surface energy and band edges", "of": {"face": "(1 1 2)", "terminations": ["half a plane of O, with O at 0.10 Å, Ga at 0.34 Å, Ga at 0.48 Å, 2 O (out of 3 O) at 0.61 Å and FeO at 0.76 Å beneath it as cut", "O (out of 3 O), with GaO at 0.44 Å, half a plane of O at 0.67 Å and Fe2O4 at 1.04 Å beneath it as cut"]}, "method": {"name": "r²SCAN+U (U = 2.5 eV on Fe) on a slab", "program": "dft", "known_error": "We haven't tested such a face's values against measurement."}, "notes": ["The cut parts groups that share a corner in the crystal, and leaves the bridging O on only one of them. Such a face may bond again in a way that wasn't found, and lie much lower.", "The slab was started in the crystal's magnetic order, and no other was tried at the face.", "The moments are sizes, for each element's outermost atoms, however deep those lie. Each is within a sphere whose radius is about 0.4 of its atom's shortest bond, so a change in that bond at the face changes the value by that alone.", "The cut isn't flat, but goes round some atoms.", "The cut breaks 10.8 Fe–O (1.88 to 2.35 Å) and 6.9 Ga–O (1.82 to 2.03 Å) bonds per nm², for the two new faces together.", "The slab's two sides differ, so its energy and stress are their means, and any pair of numbers is in the order of the terminations.", "With a U, the d or f electrons at a face may have several states, and no other was sought.", "The slab is bare and stoichiometric. A learned potential (PET-OMat) chose its cut and starting positions, from which r²SCAN+U relaxed it, with its middle held. A reconstruction may have been missed.", "The remaining notes are on the crystal's structure and ground state.", "In our tests on oxides, the gap in r²SCAN with a U missed measured ones by 0.5 eV on average, and was about as often too wide as too narrow.", "r²SCAN+U can choose the wrong magnetic order, or give one to a crystal that really has none."], "caution": "Some of these results are doubtful; see the notes after them.", "values": {"mean_surface_energy_J_per_m2": 1.37, "ionisation_energy_eV": null, "electron_affinity_eV": null, "mean_tensile_surface_stress_averaged_over_directions_N_per_m": 0.9, "outer_atoms_move_out_from_slab_middle_A": [{"O": 0.08}, {"O": 0.1}], "moment_within_spheres_of_topmost_atoms_μB": [{"Fe": 3.73}, {"Fe": 3.65}], "their_moment_within_spheres_in_the_crystal_μB": [{"Fe": 3.88}, {"Fe": 3.88}]}, "structure": {"cell": {"a": 5.088, "b": 8.731, "c": 9.418}, "sites": [["Fe", "4a", 0.1717, 0.0318, 0], ["Fe", "4a", 0.1859, 0.3476, 0.2134], ["Ga", "4a", 0.1733, 0.3472, 0.7957], ["Ga", "4a", 0.1835, 0.6612, 0.9887], ["O", "4a", 0.0124, 0.1693, 0.8563], ["O", "4a", 0.0143, 0.4885, 0.3647], ["O", "4a", 0.0184, 0.8219, 0.872], ["O", "4a", 0.1544, 0.3376, 0.5986], ["O", "4a", 0.159, 0.6685, 0.6239], ["O", "4a", 0.1591, 0.0004, 0.5948]], "relaxed_in": "r²SCAN+U (U = 2.5 eV on Fe)", "starting_structure": "a calculated one from the Materials Project", "slab": {"atoms": 240, "thickness_A": 19.3, "surface_cell": {"a": 10.11, "b": 13.81, "gamma": 111.1}}}, "ground_state": {"method": "r²SCAN+U", "program": "dft", "energy_above_hull_meV_per_atom": 10, "magnetic_order": "ferrimagnetic"}, "notes_on_the_results": {"notes": ["Those differ slightly, which adds to the error of any difference between the runs, and can by itself fail a check.", "Once relaxed, the slab seems to have an electric field inside, which tilts its levels from one face to the other. So its levels are unreliable, and aren't given as values.", "Relaxing forms new Ga–O bonds of 2.00 Å in place of severed ones.", "Another cut of this face, which the learned potential puts about as low or lower, wasn't calculated to the end or failed a check.", "The remaining notes are on the crystal's structure and ground state.", "Its opposed Fe moments are equal, as in an antiferromagnet, and it counts as ferrimagnetic only because no symmetry relates their sites."]}, "run_times": {"this_property": ["The learned potential PET-OMat, first guess at the structure, which DFT may not use (40 atoms): 10 s on 4 vCPUs (Intel Xeon).", "The learned potential PET-OMat, screening and relaxations of candidate slabs, 8 runs: from 8 s (at most 96 atoms) to 9.1 min (at most 200 atoms, 9 faces) on 16 vCPUs (AMD EPYC), summing to 22 min.", "r²SCAN+U single point, 2 runs (120 atoms, spin-polarised, cell with vacuum): 15 min (8 k-points) and 98 min (55 k-points) on 32 vCPUs.", "r²SCAN+U single point, 26 runs (spin-polarised): from 18 s (40 atoms, 36 k-points) to 24 min (240 atoms, 9 k-points, cell with vacuum) on 16 vCPUs, summing to 2.2 h.", "r²SCAN+U single point, 2 runs (240 atoms, 24 k-points, spin-polarised, cell with vacuum): 43 min to 1.7 h each on 32 vCPUs (Intel Xeon).", "r²SCAN+U relaxation in a fixed cell, 8 runs (spin-polarised, cell with vacuum): from 72 s (80 atoms, 8 k-points, 6 steps) to 11 min (160 atoms, 9 k-points, 7 steps) on 16 vCPUs (AMD EPYC), summing to 42 min.", "r²SCAN+U single point with band energies, 3 runs (spin-polarised, cell with vacuum): from 5.6 min (120 atoms, 12 k-points, bands at 18 k-points) to 11 min (160 atoms, 12 k-points, bands at 14 k-points) on 16 vCPUs (AMD EPYC), summing to 25 min.", "r²SCAN+U single point with band energies (40 atoms, 16 k-points, bands at 1 k-point, spin-polarised): 31 s on 4 vCPUs (AMD EPYC).", "r²SCAN+U single point with band energies (240 atoms, 9 k-points, bands at 14 k-points, spin-polarised, cell with vacuum): 22 min on 32 vCPUs (Intel Xeon).", "HSE06 single point with band energies (40 atoms, 16 k-points, bands at 1 k-point, spin-polarised): 3.1 min on 16 vCPUs (AMD EPYC).", "HSE06 single point, 3 runs (spin-polarised, cell with vacuum): from 5.3 min (80 atoms, 6 k-points) to 12 min (120 atoms, 4 k-points) on 16 vCPUs (AMD EPYC), summing to 29 min.", "HSE06 single point, out of memory (160 atoms, 4 k-points, spin-polarised, cell with vacuum): 97 s on 16 vCPUs (AMD EPYC).", "Together these used 218 vCPU-hours.", "These runs were for 7 cuts of its faces together."]}}